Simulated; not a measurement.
{"formula": "ScMgCo", "space_group": "Cmcm", "property": "electric field gradients and quadrupole couplings", "method": {"name": "r²SCAN", "program": "dft", "known_error": "In our tests on 74 crystals, none a known magnet or with a U, 83 quadrupole couplings lay typically 10% from the measured ones, but small ones can be far off, and in four salts with nearly degenerate d orbitals Fe's Mössbauer splittings were mostly 1.6 to 3 times too large."}, "notes": ["The gradients are for atoms at rest. Vzz is the tensor's principal value of largest size. A coupling is the size of eQVzz/h, for the isotope's tabulated quadrupole moment Q (Stone, IAEA, INDC(NDS)-0833, 2021).", "The gradients are those of the magnetic state, whose order, uneven filling of the orbitals or slight distortion can give a site a gradient or an asymmetry that the structure's symmetry forbids. Where it makes a site's atoms differ, the largest is given. An NQR line leaves out the hyperfine field of that order, which would split it.", "The remaining notes are on the crystal's structure and ground state.", "r²SCAN puts the magnetic metals Cr, Fe and Co too low in energy beside many of their compounds, so one that has been made can seem unstable, most of all where that element is among its competing phases.", "r²SCAN can give a metal moments that are too large, or that the real one lacks, and can choose the wrong order."], "caution": "Some of these results are doubtful; see the notes after them.", "values": {"sites": {"Sc": {"Vzz_1e21_V_per_m2": 2.4, "asymmetry": 0.46, "Vzz_axis": "along b", "isotope": "45Sc", "quadrupole_coupling_size_MHz": 12.8, "highest_NQR_line_MHz": 2.68}, "Mg": {"Vzz_1e21_V_per_m2": -1.32, "asymmetry": 0.16, "isotope": "25Mg", "quadrupole_coupling_size_MHz": 6.34, "highest_NQR_line_MHz": 1.89}, "Co": {"Vzz_1e21_V_per_m2": -4.02, "asymmetry": 0.45, "isotope": "59Co", "quadrupole_coupling_size_MHz": 40.8, "highest_NQR_line_MHz": 8.56}}}, "structure": {"cell": {"a": 3.425, "b": 18, "c": 3.673}, "sites": [["Sc", "4c", 0, 0.0852, 0.25], ["Mg", "4c", 0, 0.3016, 0.25], ["Co", "4c", 0, 0.4593, 0.25]], "relaxed_in": "r²SCAN", "starting_structure": "a calculated one from the Alexandria database"}, "ground_state": {"method": "r²SCAN", "program": "dft", "energy_above_hull_meV_per_atom": 71, "magnetic_order": "ferromagnetic"}, "notes_on_the_results": {"notes": ["At Mg and Co, a coarser mesh of k-points may change the gradient by up to a quarter, or by 0.04 × 10²¹ V/m² where it is small."]}, "run_times": {"this_property": ["r²SCAN single point with electric field gradients, 2 runs (6 atoms, spin-polarised): 55 s (1,800 k-points) and 77 s (3,500 k-points) on 16 vCPUs (AMD EPYC)."]}}